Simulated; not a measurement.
{"title": "HCl splitting its H–Cl bond, from starts over TiCl₂ and O, on bare anatase TiO₂(001) (after 2 HCl)", "sort": "a cation's further halogenation", "process": "chemical etching, by neutral molecules or atoms in a vacuum, with no ions, light or solvent", "equation": "*TiCl₂ + HCl(g) → *TiCl₂–Cl + H (on 1 O)", "notation": "A star marks an atom that is bound to the rest of the solid, a dot a dangling bond, and (g) one molecule or atom in the gas. A cation is written with every halogen that touches it, shared ones included, and without its other anions, so that isn't its valence.", "surface": "bare anatase TiO₂(001). The surface had already been through *Ti + *O + HCl(g) → *Ti–Cl + *O–H. Then came *TiCl + *O + HCl(g) → *TiCl–Cl + *O–H. Each earlier step gave the lowest such product that a search found, whatever its barrier. A freer search of one of those steps ended with another bond broken, and the search for this step didn't start from that form, whatever its energy.", "molecules": ["HCl, hydrogen chloride"], "series": [{"series": "A molecule parts over two of the surface's atoms (the etchant: HCl; the proton's relay: none; the earlier steps: 2 × HCl on one cation; the atoms to which its halves are drawn: a cation and O)", "what_changes": "the surface and its site", "here": "bare anatase TiO₂(001); Ti and O"}, {"series": "A molecule parts over two of the surface's atoms (the etchant: HCl; the proton's relay: none; the surface: bare anatase TiO₂(001); the atoms to which its halves are drawn: Ti and O; the earlier steps' gas: HCl)", "what_changes": "the number of earlier steps on that atom", "here": "2"}, {"series": "A molecule parts over two of the surface's atoms (the etchant: HX; the proton's relay: none; the surface: bare anatase TiO₂(001); the earlier steps: 2 × HX on one Ti; the atoms to which its halves are drawn: Ti and O)", "what_changes": "the halogen X", "here": "Cl"}], "method": {"slab": "The slab was cut from the bulk crystal, with 4 trilayers, of which the lowest 2 are held. Its back is bare and relaxed. For this record DFT relaxed all but the 54 held atoms of the slab's 112 (Ti₃₆H₂O₇₂Cl₂), in a periodic cell of 11.33 by 11.33 Å at 90° (1.28 nm²) that is 25 Å high.", "dft": "Plane-wave PAW DFT, with a cutoff of 540 eV (around which the plane waves fade out), a 2×2 mesh of k-points shifted from Γ by 0.5 and 0.5 of a step, Gaussian smearing of 0.01 eV and a dipole correction. Each gas is one molecule in a box, at the same cutoff. Structures were converged on r²SCAN+rVV10's own forces, to 0.03 eV/Å unless a doubt says otherwise, by our optimiser, in which a learned potential only chooses the next point. Each energy is then a single point with a search for lower electronic states, magnetic ones included. The values in HSE06-D3(BJ), rev-vdW-DF2, RPBE and ωB97M-V are such single points on r²SCAN+rVV10's structures, and not those methods' own minima or saddles. RPBE has no dispersion term, so can put a state that dispersion binds, as it does a large adsorbed molecule, far too high.", "search": "Paths were searched with the potential PET-MAD (PET-MAD-S 1.6, learned from r²SCAN without spin), with D3(BJ) added. From 4 choices of reacting atoms it relaxed 112 poses with the bonds half made, tried to climb from 16 of them to saddles, and drove the bonds from 10 other starts, and found 16 paths, repeats included. The choices were of these sorts: over two bonded atoms; over two atoms that aren't bonded. 5 of the lowest paths were then tried in DFT. The record gives one that runs downhill from the gas if there is one, and otherwise the lowest, preferring those without side reactions. Each saddle has a negative curvature in DFT, and was followed down on both sides. A lower path, or another reaction altogether, may exist. Any barrier between the gas and the path's start wasn't searched for in DFT. Beside those counts, a second search from 40 new starts, with another learned potential, offered DFT two further paths.", "zero_point_terms": "They are harmonic, from the vibrations of 12 atoms at and around the reacting bonds, with all the others held.", "warnings": "The optimiser's points go through the program's interface for dynamics, which can warn of a trajectory's energy whenever the search jumps to an unrelated structure. A real change of electronic state at a given structure shows against its single point, and is then listed as a doubt."}, "known_errors": ["This sort of step hasn't been checked against measurements. Where 17 saddles from the same search were set against experiments, mostly for small molecules on silicon and metals, r²SCAN+rVV10's energy from the gas was off by 0.38 eV on average (70% of their mean size), and too low in 16.", "In a random 44 steps with a whole barrier, a harder search from another seed moved that by a mean 0.04 eV (3%), and lowered no highest saddle by over 0.05 eV, but in two it found only a barrier 0.3 or 0.5 eV (5 or 48%) higher. Of eight with a partial or stray path, it lowered one by 1.05 eV (75% of those barriers' mean). Of 11 with no barrier, it gave a saddle in one. ", "Energies are electronic ones, extrapolated to no smearing, with no zero-point, thermal or entropy terms and no spin–orbit coupling. They hold for this slab and coverage, and the slab's size wasn't varied for this case.", "A surface that earlier steps prepared may not be in its lowest form. "], "doubts": ["This slab is the plain cut, which leaves out any reconstruction of the real clean face. An adsorbate can open its strained Ti–O–Ti bridges.", "Some of these results are doubtful; see the notes after them."], "reacting_bonds": {"mechanism_searched": "The molecule's Cl goes to Ti. Its H is drawn towards O, but may end elsewhere.", "site_and_mechanism": "over two atoms that aren't bonded", "bonds_to_form": ["Ti91–Cl113"], "bonds_to_break": ["Cl113–H114"], "pairs_that_the_search_drew_together": ["O106–H114"]}, "outcome": "One saddle was found on the path.", "values": [{"quantity": "barrier", "definition": "The energy of the saddle less that of the path's start.", "eV": {"r²SCAN+rVV10": 0.05, "HSE06-D3(BJ)": 0.07, "rev-vdW-DF2": 0.06, "RPBE": 0.1, "ωB97M-V": 0.18}, "agreement": "The slab's 4 methods with dispersion span 0.13 eV.", "zero_point_term_to_add_eV": {"r²SCAN+rVV10": -0.04}}, {"quantity": "saddle's energy from the gas", "definition": "The energy of the saddle less that of the reactants apart. It's negative where the saddle lies below the gas's level.", "eV": {"r²SCAN+rVV10": -0.25, "HSE06-D3(BJ)": -0.22, "rev-vdW-DF2": -0.17, "RPBE": 0.24, "ωB97M-V": -0.1}, "agreement": "The slab's 4 methods with dispersion agree on the sign, and span 0.15 eV, or 60% of r²SCAN+rVV10's value. RPBE, without dispersion, has the opposite sign to r²SCAN+rVV10.", "zero_point_term_to_add_eV": {"r²SCAN+rVV10": 0.0}}, {"quantity": "reverse barrier", "definition": "The energy of the saddle less that of the path's end.", "eV": {"r²SCAN+rVV10": 0.56, "HSE06-D3(BJ)": 0.63, "rev-vdW-DF2": 0.46, "RPBE": 0.38, "ωB97M-V": 0.68}, "agreement": "The slab's 4 methods with dispersion span 0.22 eV, or 39% of r²SCAN+rVV10's value.", "zero_point_term_to_add_eV": {"r²SCAN+rVV10": -0.13}}, {"quantity": "largest rise", "definition": "Each method's own largest rise from one state to a later one, between the reactants and the products, among the states that it calculated. In r²SCAN+rVV10 it's from the path's start to the saddle.", "eV": {"r²SCAN+rVV10": 0.05, "HSE06-D3(BJ)": 0.07, "rev-vdW-DF2": 0.06, "RPBE": 0.24, "ωB97M-V": 0.18}, "agreement": "The slab's 4 methods with dispersion span 0.13 eV.", "zero_point_term_to_add_eV": {"r²SCAN+rVV10": -0.04}}, {"quantity": "adsorption energy", "definition": "The energy of the path's start less that of the reactants apart. It's negative where the gas binds, before it reacts. Only places near the reacting sites were searched.", "eV": {"HSE06-D3(BJ)": -0.29, "rev-vdW-DF2": -0.23, "RPBE": 0.14, "ωB97M-V": -0.28}, "zero_point_term_to_add_eV": {"r²SCAN+rVV10": 0.04}}, {"quantity": "reaction energy", "definition": "The energy of the path's end less that of the reactants apart. It's negative where the step releases energy. The product is the minimum in which this path ends, and may not be the lowest.", "eV": {"r²SCAN+rVV10": -0.81, "HSE06-D3(BJ)": -0.84, "rev-vdW-DF2": -0.63, "RPBE": -0.14, "ωB97M-V": -0.77}, "agreement": "The slab's 4 methods with dispersion agree on the sign, and span 0.21 eV, or 26% of r²SCAN+rVV10's value. RPBE, without dispersion, has the same sign as r²SCAN+rVV10.", "zero_point_term_to_add_eV": {"r²SCAN+rVV10": 0.13}}], "rate_constants": {"about": "log₁₀ of rates in s⁻¹ over one saddle at one site, by harmonic transition-state theory. Each takes its method's energies, and r²SCAN+rVV10's quantum vibrations of the atoms that the zero-point terms cover, with those under 50 cm⁻¹ raised to that. The spread is that of the methods with dispersion. It isn't the whole error, since tunnelling, other paths, anharmonic motion and the other atoms' entropy are left out. None is given where a barrier is too low for the theory, or from a molecule that the method binds by under 3kT. They haven't been checked against measurements, and aren't rates of growth or etching.", "tables": [{"of": "From the gas over the saddle. It's for a free site and an ideal gas at 1 Torr, and holds while adsorbed molecules mostly desorb again. None is given where they would mostly fill the site.", "rates": [{"celsius": 25, "log10_per_second": {"r²SCAN+rVV10": null, "HSE06-D3(BJ)": null, "rev-vdW-DF2": null, "RPBE": -1.5, "ωB97M-V": 4.2}}, {"celsius": 250, "log10_per_second": {"r²SCAN+rVV10": null, "HSE06-D3(BJ)": 4.6, "rev-vdW-DF2": 4.2, "RPBE": 0.2, "ωB97M-V": 3.5}}, {"celsius": 600, "log10_per_second": {"r²SCAN+rVV10": 4.1, "HSE06-D3(BJ)": 3.9, "rev-vdW-DF2": 3.6, "RPBE": 1.3, "ωB97M-V": 3.2}, "spread_in_decades": 0.9}]}, {"of": "From the path's start over the saddle. The molecule can desorb instead, so this doesn't rank gases by how readily they react.", "rates": [{"celsius": 25, "log10_per_second": {"r²SCAN+rVV10": null, "HSE06-D3(BJ)": 11.4, "rev-vdW-DF2": null, "RPBE": null, "ωB97M-V": 9.5}}, {"celsius": 250, "log10_per_second": {"r²SCAN+rVV10": null, "HSE06-D3(BJ)": 11.6, "rev-vdW-DF2": null, "RPBE": null, "ωB97M-V": 10.5}}, {"celsius": 600, "log10_per_second": {"r²SCAN+rVV10": null, "HSE06-D3(BJ)": 11.6, "rev-vdW-DF2": null, "RPBE": null, "ωB97M-V": 10.9}}]}, {"of": "Backwards from the path's end over the saddle.", "rates": [{"celsius": 25, "log10_per_second": {"r²SCAN+rVV10": 5.3, "HSE06-D3(BJ)": 4.1, "rev-vdW-DF2": 6.9, "RPBE": 8.4, "ωB97M-V": 3.3}, "spread_in_decades": 3.6}, {"celsius": 250, "log10_per_second": {"r²SCAN+rVV10": 8.5, "HSE06-D3(BJ)": 7.8, "rev-vdW-DF2": 9.4, "RPBE": 10.2, "ωB97M-V": 7.3}, "spread_in_decades": 2.1}, {"celsius": 600, "log10_per_second": {"r²SCAN+rVV10": 10.2, "HSE06-D3(BJ)": 9.8, "rev-vdW-DF2": 10.8, "RPBE": 11.2, "ωB97M-V": 9.5}, "spread_in_decades": 1.3}]}]}, "notes": ["A separate search over sites and conformers found no product of this equation alone that lies more than 0.05 eV below this path's."], "states": {"about": "All of these are r²SCAN+rVV10's, unless a key names another method. An atom's number is its place in the cell, and a bonded neighbour is any atom within about 1.3 times the sum of the covalent radii, which at a saddle can be a mere contact. Energies count from the surface before the step, with any arriving gas far away. An imaginary wavenumber is from DFT's curvature along a direction that the optimiser's model gave, so its size is a lower limit. Stiff vibrations are the harmonic ones above 1300 cm⁻¹, of the atoms around the reacting bonds alone. A slab's gap and edges are those of the whole thin slab at its k-points, surface states and underside included, so they aren't the material's own. Those points omit Γ, so they can overstate even the slab's gap, and serve only to compare states. Where a molecule has no bound empty level, its LUMO is a state of its box. The dipole is the whole cell's, and is positive where its positive end is on top.", "in_order": [{"state": "the surface before the step", "is": "a minimum", "stiff_vibrations_per_cm": [3759], "bonded_neighbours_Å": {"Ti91": "O100 1.80, O88 1.84, O106 1.84, Cl111 2.28, Cl109 2.64", "O106": "Ti99 1.81, Ti91 1.84"}, "bader_charges_e": {"Ti91": 2.23, "O106": -1.11}, "gap_eV": {"r²SCAN+rVV10": 2.62, "HSE06-D3(BJ)": 3.77}, "band_edges_from_the_vacuum_eV": {"r²SCAN+rVV10": {"highest_filled": -7.7, "lowest_empty": -5.08}, "HSE06-D3(BJ)": {"highest_filled": -8.43, "lowest_empty": -4.66}}, "dipole_e_Å": -0.6}, {"state": "the arriving gas", "is": "a molecule of HCl", "lengths_Å": {"Cl113–H114": 1.28}, "stiff_vibrations_per_cm": [2974], "bonded_neighbours_Å": {"Cl113": "H114 1.28", "H114": "Cl113 1.28"}, "bader_charges_e": {"Cl113": -0.29, "H114": 0.29}, "homo_lumo_gap_eV": {"r²SCAN+rVV10": 7.77, "HSE06-D3(BJ)": 8.29}}, {"state": "the path's start", "is": "a minimum", "lengths_Å": {"Ti91–Cl113": 2.84, "Cl113–H114": 1.29, "O106–H114": 2.49}, "stiff_vibrations_per_cm": [2910, 3737], "bonded_neighbours_Å": {"Ti91": "O100 1.79, O88 1.84, O106 1.88, Cl111 2.35, Cl109 2.59, Cl113 2.84", "O106": "Ti99 1.80, Ti91 1.88", "Cl113": "H114 1.29, Ti91 2.84", "H114": "Cl113 1.29"}, "bader_charges_e": {"Ti91": 2.25, "O106": -1.12, "Cl113": -0.29, "H114": 0.33, "sum over the atoms from the gas": 0.04}, "gap_eV": {"r²SCAN+rVV10": 2.62, "HSE06-D3(BJ)": 3.77}, "dipole_e_Å": -0.4}, {"state": "the saddle", "is": "a saddle", "energy_eV": -0.25, "lengths_Å": {"Ti91–Cl113": 2.71, "Cl113–H114": 1.4, "O106–H114": 1.44}, "angles_deg": {"H114–Cl113–Ti91": 59}, "imaginary_wavenumber_per_cm": 280, "stiff_vibrations_per_cm": [1641, 3740], "bonded_neighbours_Å": {"Ti91": "O100 1.78, O88 1.84, O106 1.98, Cl111 2.31, Cl109 2.62, Cl113 2.71", "O106": "Ti99 1.81, Ti91 1.98", "Cl113": "H114 1.40, Ti91 2.71", "H114": "Cl113 1.40"}, "bader_charges_e": {"Ti91": 2.24, "O106": -1.15, "Cl113": -0.48, "H114": 0.46, "sum over the atoms from the gas": -0.02}, "gap_eV": {"r²SCAN+rVV10": 2.62, "HSE06-D3(BJ)": 3.77}, "dipole_e_Å": -0.7}, {"state": "the path's end", "is": "a minimum", "energy_eV": -0.81, "lengths_Å": {"Ti91–Cl113": 2.26, "Cl113–H114": 2.85, "O106–H114": 0.97}, "stiff_vibrations_per_cm": [3629, 3706], "bonded_neighbours_Å": {"Ti91": "O100 1.76, O88 1.99, O106 2.16, Cl113 2.26, Cl111 2.31, Cl109 2.70", "O106": "H114 0.97, Ti99 1.92, Ti91 2.16", "Cl113": "Ti91 2.26", "H114": "O106 0.97"}, "bader_charges_e": {"Ti91": 2.23, "O106": -1.24, "Cl113": -0.56, "H114": 0.61, "sum over the atoms from the gas": 0.05}, "gap_eV": {"r²SCAN+rVV10": 2.5, "HSE06-D3(BJ)": 3.5}, "dipole_e_Å": -0.79}]}, "structures": {"about": "Positions in Å of the reacting groups and the atoms that hold them, with the vacuum along +z. The minima and saddles are r²SCAN+rVV10's. The slab is periodic in its plane, so two bonded atoms may be printed a cell apart.", "the path's start": "O88 9.18 1.41 13.47; Ti91 9.48 0.36 14.95; Ti99 7.61 -2.22 13.65; O100 10.91 -0.64 14.55; O106 8.13 -0.94 14.80; Cl109 7.42 1.61 15.91; Cl111 10.79 1.88 16.16; Cl113 9.49 -0.87 17.51; H114 8.59 -1.70 17.12", "the saddle": "O88 9.17 1.39 13.51; Ti91 9.52 0.39 15.01; Ti99 7.60 -2.23 13.66; O100 10.92 -0.61 14.55; O106 8.11 -0.98 14.87; Cl109 7.40 1.62 15.91; Cl111 10.81 1.92 16.17; Cl113 9.24 -0.94 17.35; H114 8.43 -1.24 16.25", "the path's end": "O88 9.20 1.50 13.50; Ti91 9.68 0.49 15.15; Ti99 7.57 -2.22 13.56; O100 10.98 -0.51 14.52; O106 7.95 -0.73 14.70; Cl109 7.47 1.81 15.97; Cl111 11.14 2.12 15.89; Cl113 9.52 -0.46 17.20; H114 7.31 -0.52 15.40"}, "notes_on_the_results": {"doubts": ["The search met a form of the surface 1.37 eV below the one that it began from, and energies count from the lower. A state that doesn't share that form may be too high by about as much."]}, "run_times": ["search for the lowest product with the learned potential PET-MAD and D3(BJ), 4 runs (110 to 114 atoms): 469 to 859 s each on 16 vCPUs (AMD EPYC).", "r²SCAN+rVV10 relaxation, with the learned potential PET-MAD choosing the steps, 15 runs (108 to 114 atoms): 78 to 283 s each on 16 vCPUs (AMD EPYC, Intel Xeon).", "r²SCAN+rVV10 single point, with a search for lower electronic states, 18 runs (108 to 114 atoms): 247 to 857 s each on 16 vCPUs (AMD EPYC, AMD EPYC 9755, Intel Xeon, Intel Xeon 6975P-C).", "r²SCAN+rVV10 relaxation of a molecule in the DFT code, with the learned potential PET-MAD choosing the steps (2 atoms): 11 s on 8 vCPUs (AMD EPYC).", "r²SCAN+rVV10 single point of a molecule in the DFT code, with a search for lower electronic states (2 atoms): 15 s on 8 vCPUs (AMD EPYC).", "relaxations with the learned potential PET-MAD and D3(BJ) (112 atoms): 507 s on 8 vCPUs (AMD EPYC).", "search for the step's paths with the learned potential PET-MAD and D3(BJ) (114 atoms): 4,547 s on 16 vCPUs (AMD EPYC).", "starts for a second search with the learned potential PET-MAD and D3(BJ) (114 atoms): 710 s on 8 vCPUs (AMD EPYC).", "searches for saddles and their ends with a learned potential, and not DFT (114 atoms): 114 s on one shared H100.", "single points on a second search's paths with the learned potential PET-MAD and D3(BJ) (114 atoms): 135 s on 4 vCPUs (Intel Xeon).", "r²SCAN+rVV10 search for saddles and their ends in the DFT code, with the learned potential PET-MAD choosing the steps (114 atoms): 3,370 s on 16 vCPUs (Intel Xeon).", "rev-vdW-DF2 single point of a molecule in the DFT code, with a search for lower electronic states (2 atoms): 12 s on 8 vCPUs (AMD EPYC).", "RPBE single point of a molecule in the DFT code, with a search for lower electronic states (2 atoms): 6 s on 8 vCPUs (AMD EPYC).", "HSE06-D3(BJ) single point of a molecule in the DFT code, with a search for lower electronic states (2 atoms): 14 s on 8 vCPUs (AMD EPYC).", "ωB97M-V single point of a molecule in the DFT code, with a search for lower electronic states (2 atoms): 33 s on 8 vCPUs (AMD EPYC).", "rev-vdW-DF2 single point, with a search for lower electronic states (112 atoms): 98 s on 16 vCPUs (AMD EPYC).", "RPBE single point, with a search for lower electronic states (112 atoms): 98 s on 16 vCPUs (AMD EPYC).", "HSE06-D3(BJ) single point, with a search for lower electronic states (112 atoms): 32 s on one H100.", "ωB97M-V single point, with a search for lower electronic states (112 atoms): 76 s on one H100.", "rev-vdW-DF2 single points on 3 structures in the DFT code, with a search for lower electronic states (114 atoms): 328 s on 16 vCPUs (AMD EPYC).", "RPBE single points on 3 structures in the DFT code, with a search for lower electronic states (114 atoms): 381 s on 16 vCPUs (AMD EPYC).", "HSE06-D3(BJ) single points on 3 structures in the DFT code, with a search for lower electronic states (114 atoms): 94 s on one H100.", "ωB97M-V single points on 3 structures in the DFT code, with a search for lower electronic states (114 atoms): 257 s on one H100.", "r²SCAN+rVV10 force constants by finite differences in the DFT code, 4 runs (112 to 114 atoms): 1,683 to 1,983 s each on 16 vCPUs (AMD EPYC, Intel Xeon, Intel Xeon 6975P-C).", "r²SCAN+rVV10 force constants by finite differences in the DFT code (2 atoms): 27 s on 8 vCPUs (AMD EPYC)."]}